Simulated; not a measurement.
{"material": "anatase TiO₂ with 2 In for Ti and 2 Ta for Ti in 8 formula units, in the lowest arrangement found, stress-free", "wanted": "its permittivity, soft modes and gap, as a capacitor's dielectric", "series": ["anatase TiO₂ with 2 M for Ti and 2 Ta for Ti in 8 formula units, in the lowest arrangement found, stress-free: M changes", "anatase TiO₂ with 2 In for Ti in 8 formula units, made neutral, in the lowest arrangement found, stress-free: what makes it neutral changes", "anatase TiO₂ with 2 In for Ti and 2 M for Ti in 8 formula units, in the lowest arrangement found, stress-free: M changes", "anatase TiO₂ with n times 1 In for Ti and 1 Ta for Ti, in the lowest arrangement found, stress-free: the share changes"], "method": "Plane-wave PAW DFT in VASP 6.6.1 (a patched build, r10), at 0 K and without spin, in a neutral periodic cell, Ti₄In₂Ta₂O₁₆. It has a cutoff of 600 eV, mostly the GW potentials, a correction for Pulay stress, and 8 k-points, moved a quarter of a step off Γ. The learned potential PET-MAD relaxed all 15 distinct arrangements of the added and missing atoms. It then searched for distortions from 241 shaken starts, and PBEsol relaxed its lowest 6 minima and went on from the lowest. The arrangements had two searches, of which the second and longer favoured symmetric ones, and replaced the first only if PBEsol put it 3 meV per formula unit lower. As the cell repeats, its added In and Ta atoms form endless sheets of sites under 4 Å apart. Each functional relaxed the atoms and the lattice itself, and went on downhill wherever a vibration at Γ was unstable, alone or with a strain, whose stiffness was taken from the learned potential. So only distortions with this cell's period were tried. Force constants are by central differences: along all 69 directions in PBEsol, and along the soft and polar ones (15 in r²SCAN+rVV10 and 17 in the LDA) in the others, with PBEsol's between the rest. Optical permittivities and Born charges are by perturbation theory, which VASP doesn't have for meta-GGAs. So each permittivity that is labelled r²SCAN+rVV10 has that functional's structure and forces, but PBEsol's optical part and Born charges on that structure. For fields of 1 MV/cm, the atoms are relaxed at fixed strain under the field's forces on their zero-field Born charges, with the symmetry that the field leaves. Gaps are on a finer mesh through Γ. A hybrid's is for the r²SCAN+rVV10 structure, as PBEsol's gap there plus the hybrid's change from it on a coarse mesh. The dielectric-dependent hybrid is PBE0 with its share of exact exchange set to 1 over PBEsol's mean optical permittivity there.", "definitions": "Permittivities are relative and at fixed strain, for one domain with classical ions at 0 K, and have no part from moving walls, hopping defects or carriers. a, b and c are the conventional axes of the ideal anatase structure, as this cell deforms them. Where it shears them, values along a, b and c are along the three perpendicular directions that lie nearest to them. A mean is a third of the trace. A numerical range is for every force constant being 0.1 eV/Å² stiffer or softer, and a permittivity is given as over a value where a direction that carries a dipole is too flat to resolve. The permittivity between two fields is the change in electric displacement over the change in field, each applied to the relaxed cell. An axis's soft mode is the lowest transverse vibration that gives at least a tenth of the ions' permittivity along it, or else the one that gives most. Where several give about a tenth, a slight change in the forces can change which that is. A negative frequency is an imaginary one. A polar distortion is one that allows a polarisation which the ions on their ideal sites wouldn't, and may be only a dopant's off-centring. Shifts are from the nearest ideal sites, less the anions' mean shift. Their polarisation has no part from the electrons, and includes that of the atoms that move around a dopant or vacancy, which isn't ferroelectricity. Space groups hold within 0.012 Å, and coordinations are Hoppe's effective ones. A cell's framework is the bonds of the cations on Ti's sites, up to 1.3 times each one's mean length. The cell counts as its phase while it keeps most of the ideal framework's bonds, gains few others, and keeps roughly its shape, so it may be tilted, distorted, or rebuilt around a dopant.", "known_errors": ["Against measurements, where the first method is judged by marks that were set beforehand. In these checks alone, a cell with any polar distortion counts as having a 1/ε of 0, since none of the measured crystals is ferroelectric.", "1/ε of rutile, anatase, SnO₂ and GeO₂ at room temperature, in r²SCAN+rVV10, PBEsol and the LDA: 7 values are off by a mean 27%, 31% and 21%, or with signs −23%, −31% and −19% (mark 20%). That misses.", "1/ε of rutile, titanates and BaZrO₃ under 50 K, in r²SCAN+rVV10, PBEsol and the LDA: 6 values are off by a mean 32%, 49% and 31%, or with signs −27%, −49% and −2.7% (mark 20%). That misses.", "1/ε between undoped oxides or their axes, in r²SCAN+rVV10, PBEsol and the LDA: 20 changes are off by 23%, 24% and 26% of their mean size (mark 50%); the sign is right in 20, 20 and 20 of 20 (mark 80%). That passes. Scored again afterwards, with each polar cell's own permittivity: 20 changes are off by 24%, 26% and 26% of their mean size; the sign is right in 20, 19 and 20 of 20.", "1/ε with doping or alloying, in rutile, perovskites and MgO, where Al in rutile has only a sign, in r²SCAN+rVV10, PBEsol and the LDA: 7 changes are off by 132%, 122% and 136% of their mean size (mark 50%); the sign is right in 8, 5 and 7 of 10 (mark 80%). That misses. Scored again afterwards, with each polar cell's own permittivity: 7 changes are off by 62%, 72% and 63% of their mean size; the sign is right in 8, 6 and 7 of 10.", "SrTiO₃'s permittivity between ±1 MV/cm at room temperature, from a fit that is probably extrapolated, and which of two directions in rutile a field lowers more, in r²SCAN+rVV10, PBEsol and the LDA: 1 value is off by 39%, 54% and 17%, or with signs 39%, 54% and 17% (mark 30%); the sign is right in 1, 1 and 1 of 1 (mark 100%). That misses.", "Undoped oxides' soft modes at room temperature, in r²SCAN+rVV10, PBEsol and the LDA: 11 values are off by a mean 17%, 27% and 15%, or with signs −14%, −27% and −9% (mark 15%). That misses.", "Undoped oxides' lattice constants at room temperature, in r²SCAN+rVV10, PBEsol and the LDA: 12 values are off by a mean 0.2%, 0.3% and 1.2%, or with signs −0.2%, −0.3% and −1.2% (mark 0.5%). That passes.", "Undoped oxides' optical permittivity, which for the first method is PBEsol's on its structure, in r²SCAN+rVV10, PBEsol and the LDA: 7 values are off by a mean 15%, 16% and 15%, or with signs 15%, 16% and 15% (mark 10%). That misses.", "Undoped oxides' gaps, mostly optical ones, in HSE06, the dielectric-dependent hybrid, r²SCAN+rVV10, PBEsol and the LDA: 18 values are off by a mean 8%, 6%, 29%, 42% and 40%, or with signs −2.6%, 3.0%, −29%, −42% and −40% (mark 10%); 11 changes are off by 38%, 20%, 38%, 48% and 43% of their mean size (mark 50%); the sign is right in 10, 11, 10, 9 and 10 of 11 (mark 80%). That passes.", "A ferroelectric cell's permittivity is that of one frozen domain. So a dopant or strain that makes it more polar can lower it here, and yet raise it at room temperature, by bringing the Curie point nearer. No such permittivity has a check against measurements.", "A finer k-mesh moved a soft mode's force constant by up to 0.1 eV/Å² in rutile, anatase and SrTiO₃, which is about 3% of a permittivity of 100, and 30% of one of 1,000. Equivalent axes can differ by as much. Four cases were repeated whole on finer meshes, which moved their gaps by under 1%.", "In the first 63 repeats in Quantum ESPRESSO, with other potentials, PBEsol's 1/ε differed by a median 3%. Soft crystals differed more: KTaO₃'s permittivity was about 330 here and 2,500 there, and BaO's 109 and 75.", "A doped cell is one arrangement, and not an average over them. So the arrangement, and the cell's shape, can decide the sign of a change, and of a trend with the share.", "The learned potential slightly favours polar forms. Of the first 135 cells that were searched again from another seed, two ended lower, by 1 and 4 meV per formula unit. "], "static_permittivity_along_a_b_c": {"r²SCAN+rVV10": [45.6, 37.6, 17.8], "PBEsol": [51.8, 37.4, 18.2], "LDA": [43.2, 58.2, 16.7]}, "mean_static_permittivity": {"r²SCAN+rVV10": 33.7, "PBEsol": 35.8, "LDA": 39.4}, "principal_static_permittivities": {"r²SCAN+rVV10": [14.7, 40.7, 45.6], "PBEsol": [15.0, 40.6, 51.8], "LDA": [15.2, 43.2, 59.8]}, "optical_permittivity_along_a_b_c": {"PBEsol on the r²SCAN+rVV10 structure": [5.37, 5.51, 5.15], "PBEsol": [5.33, 5.49, 5.15], "LDA": [5.4, 5.67, 5.17]}, "along a (the most polarisable axis in PBEsol)": {"static_permittivity's_numerical_range": {"r²SCAN+rVV10": [43.3, 49.4], "PBEsol": [48.4, 57.6], "LDA": [40.4, 48.7]}, "permittivity_between_fields_of_±1_MV_per_cm": {"r²SCAN+rVV10": 44.6, "PBEsol": 49.6, "LDA": 42.5}, "polarisation_gained_in_each_field_uC_per_cm2": {"r²SCAN+rVV10": [3.86, 3.86], "PBEsol": [4.3, 4.3], "LDA": [3.67, 3.67]}, "energy_stored_in_each_field_J_per_cm3": {"r²SCAN+rVV10": [1.9, 1.9], "PBEsol": [2.09, 2.09], "LDA": [1.81, 1.81]}}, "soft_mode_along_a_b_c_per_cm": {"r²SCAN+rVV10": [48, 131, 271], "PBEsol": [46, 124, 263], "LDA": [44, 110, 351]}, "its_share_of_the_ions'_permittivity": {"r²SCAN+rVV10": [0.24, 0.36, 0.11], "PBEsol": [0.28, 0.12, 0.12], "LDA": [0.26, 0.6, 0.15]}, "the_cell's_lowest_and_highest_optical_vibration_per_cm": {"PBEsol": [46, 841]}, "gap_eV": {"r²SCAN+rVV10": 2.66, "PBEsol": 2.3, "LDA": 2.17, "HSE06": 3.82, "dielectric-dependent hybrid": 3.98}, "dielectric-dependent_hybrid's_share_of_exact_exchange": 0.187, "space_group": {"r²SCAN+rVV10": "P-1", "PBEsol": "P-1", "LDA": "P-1"}, "a_b_c_A": {"r²SCAN+rVV10": [3.867, 3.865, 10.055], "PBEsol": [3.868, 3.861, 10.099], "LDA": [3.829, 3.813, 10.069]}, "angles_deg": {"r²SCAN+rVV10": [89.1, 90.5, 90.0], "PBEsol": [89.5, 90.4, 90.0], "LDA": [88.6, 90.4, 89.9]}, "volume_per_formula_unit_A3": {"r²SCAN+rVV10": 37.56, "PBEsol": 37.71, "LDA": 36.74}, "mean_polar_shift_of_Ti_along_a_b_c_A": {"r²SCAN+rVV10": [0.0, 0.0, 0.0], "PBEsol": [0.0, 0.0, 0.0], "LDA": [0.0, 0.0, 0.0]}, "what_explains_them_in_r²SCAN+rVV10": {"by_element": {"Ti": {"mean_bond_A": 1.957, "shortest_bond_A": 1.843, "coordination": 5.8, "largest_shift_A": 0.17, "mean_PBEsol_born_charge_along_a_b_c_e": [6.17, 6.33, 4.96]}, "In": {"mean_bond_A": 2.118, "shortest_bond_A": 2.078, "coordination": 5.9, "largest_shift_A": 0.09, "mean_PBEsol_born_charge_along_a_b_c_e": [3.89, 3.7, 3.93]}, "Ta": {"mean_bond_A": 1.968, "shortest_bond_A": 1.907, "coordination": 5.7, "largest_shift_A": 0.13, "mean_PBEsol_born_charge_along_a_b_c_e": [5.54, 5.84, 6.37]}, "O": {"largest_shift_A": 0.26, "mean_PBEsol_born_charge_along_a_b_c_e": [-2.72, -2.77, -2.53]}}, "framework's_bonds": {"ideal": 48, "lost": 0, "new": 0}, "valence_edge": {"over_the_mean_potential_at_the_oxygen_cores_eV": 122.33, "elements'_shares": {"O": 0.95}}, "conduction_edge": {"over_the_mean_potential_at_the_oxygen_cores_eV": 124.99, "elements'_shares": {"Ti": 0.95, "O": 0.05}}}, "changes": {"from": "anatase TiO₂, stress-free", "1000 over the mean static permittivity": {"r²SCAN+rVV10": 8.7, "PBEsol": 8.6, "LDA": 3.0, "methods_agree_on_the_sign": "yes"}, "the permittivity between fields of ±1 MV/cm along the most polarisable axis": {"r²SCAN+rVV10": -12.7, "PBEsol": -13.0, "LDA": -10.6, "methods_agree_on_the_sign": "yes"}, "the gap, in eV": {"r²SCAN+rVV10": 0.11, "PBEsol": 0.16, "LDA": 0.06, "HSE06": 0.13, "dielectric-dependent hybrid": 0.48, "methods_agree_on_the_sign": "yes"}}, "r²SCAN+rVV10_structure": {"cell_A": [[3.868, 3.866, 0.013], [3.865, -3.863, -0.047], [0.042, -0.073, -10.054]], "fractional_positions": {"Ti": "0.0171 0.4864 0.5123; 0.5088 0.9944 0.5115; 0.2412 0.7556 0.7385; 0.7329 0.2636 0.7377", "In": "0.2444 0.2558 0.2572; 0.5056 0.4942 0.9928", "Ta": "0.0049 0.9950 0.9878; 0.7451 0.7550 0.2622", "O": "0.9927 0.5198 0.3147; 0.9992 0.4998 0.7047; 0.0023 0.9970 0.7832; 0.5064 0.9984 0.3135; 0.2446 0.2272 0.0414; 0.2498 0.2522 0.4779; 0.5015 0.9966 0.7041; 0.9757 0.0034 0.1987; 0.2485 0.7534 0.5459; 0.2436 0.7516 0.9365; 0.5002 0.4978 0.7721; 0.7508 0.2502 0.5453; 0.7743 0.7466 0.0513; 0.7477 0.7530 0.4668; 0.7573 0.2302 0.9353; 0.5054 0.5228 0.2086"}}, "run_times": ["a search with the learned potential PET-MAD (24 atoms): 115 s on 16 vCPUs (AMD EPYC).", "a search with the learned potential PET-MAD (24 atoms): 245 s on 32 vCPUs (AMD EPYC).", "PBEsol relaxation in VASP, 7 runs (24 atoms): 221 to 430 s each on 16 vCPUs (AMD EPYC, Intel Xeon).", "PBEsol forces on displaced atoms in VASP, 3 runs (24 atoms): 1,013 to 1,715 s each on 16 vCPUs (AMD EPYC, Intel Xeon).", "r²SCAN+rVV10 relaxation in VASP (24 atoms): 931 s on 16 vCPUs (AMD EPYC).", "PBEsol permittivity and Born charges by perturbation theory in VASP, 2 runs (24 atoms): 794 to 1,872 s each on 16 vCPUs (AMD EPYC).", "r²SCAN+rVV10 forces on displaced atoms in VASP, 3 runs (24 atoms): 569 to 1,439 s each on 16 vCPUs (AMD EPYC).", "r²SCAN+rVV10 relaxation under constant forces in VASP (24 atoms): 1,213 s on 16 vCPUs (AMD EPYC).", "r²SCAN+rVV10 levels on a fine mesh in VASP (24 atoms): 772 s on 16 vCPUs (AMD EPYC).", "PBEsol relaxation under constant forces in VASP (24 atoms): 197 s on 16 vCPUs (AMD EPYC).", "PBEsol levels on a fine mesh in VASP, 2 runs (24 atoms): 420 to 518 s each on 16 vCPUs (AMD EPYC).", "LDA relaxation in VASP (24 atoms): 581 s on 16 vCPUs (AMD EPYC).", "LDA forces on displaced atoms in VASP, 2 runs (24 atoms): 301 to 917 s each on 16 vCPUs (AMD EPYC, Intel Xeon).", "LDA permittivity and Born charges by perturbation theory in VASP (24 atoms): 1,006 s on 16 vCPUs (AMD EPYC).", "LDA relaxation under constant forces in VASP (24 atoms): 282 s on 16 vCPUs (AMD EPYC).", "LDA levels on a fine mesh in VASP (24 atoms): 267 s on 16 vCPUs (AMD EPYC).", "HSE06 single point in VASP (24 atoms): 1,560 s on 32 vCPUs (AMD EPYC).", "dielectric-dependent hybrid single point in VASP (24 atoms): 917 s on 32 vCPUs (AMD EPYC)."]}